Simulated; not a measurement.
{"formula": "NaMnPdO4", "space_group": "Imma", "property": "relaxed structure and formation energy", "method": {"name": "r²SCAN+U (U = 1.7 eV on Mn)", "program": "dft", "known_error": "On oxides and halides with a U in our tests, it missed measured formation enthalpies by 0.03 eV per atom and volumes by 1% on average. Its competing phases and elements may have used any of our builds. Put on one zero, their energies agreed within 0.13 meV per atom in nine of ten, but about one magnetic run in fifty ended in another state."}, "notes": ["A learned potential took the relaxation's first steps, and DFT finished it. No distortion of lower symmetry was looked for, except any that an order of spins or orbitals brings, so the crystal may be unstable against one.", "The hull is built from a list of measured and predicted phases of these elements, in the same method. Most of those were relaxed by a learned potential and then loosely by DFT, which in a few left the potential's cell as it was.", "The energies of the metals with a U, and of O₂, F₂ and Cl₂, each have a shift that is fitted to measured formation enthalpies.", "A label such as O1 counts that element's sites, in the structure's order.", "The formation energy is relative to bcc Na, Mn's fitted energy, fcc Pd (ferromagnetic in r²SCAN, unlike the real metal; the moments lower that metal by about 10 meV per Pd atom) and O₂'s fitted energy.", "Our list of phases has no other structure of this formula, so none was compared.", "In our tests on oxides, the gap in r²SCAN with a U missed measured ones by 0.5 eV on average, and was about as often too wide as too narrow.", "r²SCAN+U can choose the wrong magnetic order, or give one to a crystal that really has none."], "caution": "Some of these results are doubtful; see the notes after them.", "values": {"formation_energy_eV_per_atom": -1.427, "energy_above_hull_meV_per_atom": 73, "band_gap_eV": 0.75, "gap_is_direct": false, "least_direct_gap_eV": 1.14, "density_g_per_cm3": 4.96, "volume_Å3_per_atom": 11.88, "magnetic_order": "antiferromagnetic", "kind_of_order_is_decided_in_this_method": true, "net_moment_μB_per_formula_unit": 0.0, "dimensions_of_bonding": 3, "is_polar": false, "nearest_neighbours_Å": {"Mn–O": 1.97, "Pd–O": 2.01, "Na–O": 2.18}, "neighbours": {"Na": "4 O at 2.18 Å [NaO₄ tetrahedron, angles 100 to 114°]", "Mn": "6 O (4 at 1.97 and 2 at 2.22 Å) [MnO₆ octahedron, uneven bonds, angles 79 to 101°]", "Pd": "6 O (4 at 2.01 and 2 at 2.03 Å) [PdO₆ octahedron, angles 79 to 101°]", "O1": "2 Mn at 1.97 Å, 1 Pd at 2.03 Å and 1 Na at 2.18 Å", "O2": "2 Pd at 2.01 Å, 1 Na at 2.18 Å and 1 Mn at 2.22 Å"}, "shortest_distances_of_other_pairs_Å": {"Mn–Mn": 2.95, "Pd–Pd": 3.1, "Mn–Pd": 3.12, "Na–Na": 3.49, "Na–Pd": 3.55, "Na–Mn": 3.56}, "lowest_mixture_of_other_formulas": [{"formula": "Na2Mn3O7", "space_group": "P-1", "share_of_atoms": 0.571, "formation_energy_eV_per_atom": -1.953, "structure_is_from": "the Materials Project"}, {"formula": "NaPd3O6", "space_group": "P2/m", "share_of_atoms": 0.238, "formation_energy_eV_per_atom": -0.841, "structure_is_from": "our own calculations"}, {"formula": "NaPd3O4", "space_group": "Pm-3n", "share_of_atoms": 0.191, "formation_energy_eV_per_atom": -0.965, "structure_is_from": "the Materials Project"}], "energy_above_that_mixture_meV_per_atom": 73}, "structure": {"cell": {"a": 5.906, "b": 6.205, "c": 9.074}, "sites": [["Na", "4e", 0, 0.25, 0.6476], ["Mn", "4c", 0.25, 0.25, 0.25], ["Pd", "4a", 0, 0, 0], ["O", "8h", 0, 0.0447, 0.2216], ["O", "8i", 0.2173, 0.25, 0.0064]], "relaxed_in": "r²SCAN+U (U = 1.7 eV on Mn)", "before_relaxation": {"source": "a calculated one from the Alexandria database", "space_group": "Imma", "cell": {"a": 6.02, "b": 6.316, "c": 9.172}, "sites": [["Na", "4e", 0, 0.25, 0.6469], ["Mn", "4c", 0.25, 0.25, 0.25], ["Pd", "4a", 0, 0, 0], ["O", "8h", 0, 0.0446, 0.2226], ["O", "8i", 0.2163, 0.25, 0.0067]]}}, "notes_on_the_results": {"notes": ["Through its 4 O, Na shares corners with 6 Mn and 6 Pd. Through its 6 O, Mn shares edges with 2 Mn and 4 Pd, and corners with 6 Na. Through its 6 O, Pd shares edges with 4 Mn and 2 Pd, and corners with 6 Na.", "Occupations of the d shells' natural orbitals, out of 1 for each spin, with U = 1.7 eV on Mn: Mn, majority 1.00, 0.99 × 2, 0.98, 0.48 and minority 0.24, 0.16, 0.09, 0.06, 0.05.", "The electrons with a U may settle in several states, and this is the lowest that a search found in this cell.", "The band gap is indirect, from the zone-boundary point k = (0.5, 0, 0.5) to the zone-boundary point k = (0, 0, 1). The least direct gap lies at a point near k = (0.47, 0.33, 0.18). Here k is in the reciprocal axes of the conventional cell."]}, "run_times": {"relaxation_and_ground_state": ["The learned potential PET-OMat, first guess at the structure, which DFT may not use (14 atoms): 10 s on 4 vCPUs (AMD EPYC).", "r²SCAN+U single point, 6 runs (14 atoms, spin-polarised): from 13 s (72 k-points) to 35 s (32 k-points, light settings) on 4 vCPUs, summing to 2.1 min.", "r²SCAN+U single point, 11 runs (spin-polarised): from 7 s (14 atoms, 5×5×5 k-mesh, light settings) to 28 s (56 atoms, 32 k-points, light settings) on 16 vCPUs, summing to 2.8 min.", "r²SCAN+U search for the lowest filling of the orbitals, 2 runs (14 atoms, 16 k-points, spin-polarised, light settings): 10 to 24 s each on 4 vCPUs (AMD EPYC).", "r²SCAN+U relaxation (14 atoms, 5×5×5 k-mesh, spin-polarised, 7 steps): 12 s on 16 vCPUs (AMD EPYC).", "r²SCAN+U single point with band energies, 3 runs (14 atoms, 245 k-points, spin-polarised): from 14 s (bands at 15 k-points) to 30 s (bands at 242 k-points) on 16 vCPUs, summing to 61 s.", "Together these used 76 vCPU-minutes."]}}